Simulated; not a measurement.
{"formula": "HfZrZn", "space_group": "Fmmm", "property": "plasma frequency and Fermi velocity", "method": {"name": "r²SCAN", "program": "The DFT code and BoltzTraP2 26.3.1", "known_error": "In our tests on 28 metals, its plasma frequencies missed the measured ones by 13% in the median and were mostly too high, most of all in the magnets Fe and FeSn, at 1.7 and 2.6 times the measured."}, "notes": ["BoltzTraP2 interpolated the bands from 766 irreducible k-points. The sums over the Fermi surface are at 300 K, without spin–orbit coupling. The plasma frequency is Drude's, unscreened. All electrons are taken to have one mean free path λ, which isn't calculated. Correlations that make electrons heavier are left out."], "structure": {"cell": {"a": 4.854, "b": 9.811, "c": 9.879}, "sites": [["Hf", "8i", 0, 0, 0.1519], ["Zr", "8h", 0, 0.3491, 0], ["Zn", "8f", 0.25, 0.25, 0.25]], "relaxed_in": "r²SCAN", "starting_structure": "a calculated one from the Alexandria database"}, "values": {"plasma_frequency_eV": 2.84, "rms_fermi_velocity_1e5_m_per_s": 2.82, "resistivity_times_mean_free_path_1e-16_ohm_m2": 19.3, "lowest_plasma_frequency_eV": 2.59, "highest_plasma_frequency_eV": 3.24, "resistivity_times_mean_free_path_along_best_axis_1e-16_ohm_m2": 17.2, "resistivity_times_mean_free_path_along_worst_axis_1e-16_ohm_m2": 21.7}, "ground_state": {"method": "r²SCAN", "program": "dft", "energy_above_hull_meV_per_atom": 35, "magnetic_order": "none"}, "notes_on_the_results": {"notes": ["The plasma frequency is 3.24 eV along a, 2.65 along c and 2.59 along b, with a root mean square of 2.84. On their own k-mesh, these sums have 0.76 states per eV and atom at the Fermi level.", "The resistivity times λ is 17.2 × 10⁻¹⁶ Ω m² along a, 19.6 along c and 21.7 along b, with a harmonic mean of 19.3."]}, "run_times": {"this_property": ["r²SCAN single point with band energies (6 atoms, 360 k-points, bands at 115 k-points): 28 s on 4 vCPUs (Intel Xeon).", "r²SCAN single point with band energies, 4 runs (6 atoms, 360 k-points): from 6 s (bands at 345 k-points) to 20 s (bands at 320 k-points) on 16 vCPUs, summing to 43 s.", "BoltzTraP2, band interpolation and Boltzmann transport, 3 runs (6 atoms, 5 bands): from 3 s (115 irreducible k-points) to 5 s (766 irreducible k-points) on 4 vCPUs (Intel Xeon), summing to 12 s.", "Together these used 14 vCPU-minutes."]}}